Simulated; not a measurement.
{"formula": "Ba2SrO3", "space_group": "Fddd", "property": "surface energy and band edges", "of": {"face": "(0 1 0)", "termination": "Ba2SrO3, with Ba2SrO3 at 2.71 Å beneath it as cut"}, "method": {"name": "r²SCAN on a slab, with HSE06 for the band edges that are marked so", "program": "dft", "known_error": "In our tests on ten faces, ionisation energies were on average 0.4 eV off in HSE06 and 0.8 in r²SCAN, and up to 1.1 and 1.7 too low (MgO), and seven faces' affinities 0.3 and 0.4 eV off on average, and up to 0.9 and 1.2; the surface energy is untested."}, "notes": ["The cut breaks 9.1 Ba–O (2.71 to 2.78 Å) and 4.5 Sr–O (2.64 Å) bonds per nm², for the two new faces together.", "The slab is bare and stoichiometric. A learned potential (PET-OMat) chose its cut and starting positions, from which r²SCAN relaxed it, with its middle held. A reconstruction may have been missed.", "The remaining notes are on the crystal's structure and ground state.", "The gap in r²SCAN is typically 20 to 30% too narrow, by our tests."], "structure": {"origin_choice": 2, "cell": {"a": 7.67, "b": 10.831, "c": 22.971}, "sites": [["Ba", "16g", 0.125, 0.125, 0.0405], ["Ba", "16g", 0.125, 0.125, 0.3771], ["Sr", "16g", 0.125, 0.125, 0.5422], ["O", "16e", 0.3887, 0.125, 0.125], ["O", "32h", 0.1187, 0.3687, 0.7116]], "relaxed_in": "r²SCAN", "starting_structure": "a calculated one from the Alexandria database", "slab": {"atoms": 72, "thickness_A": 16.2, "surface_cell": {"a": 7.67, "b": 12.11, "gamma": 108.5}}}, "values": {"surface_energy_J_per_m2": 0.45, "ionisation_energy_eV": 3.48, "electron_affinity_eV": 0.78, "ionisation_energy_hse06_eV": 4.08, "electron_affinity_hse06_eV": 0.41, "tensile_surface_stress_averaged_over_directions_N_per_m": 1.5, "outer_atoms_move_out_from_slab_middle_A": {"O": -0.14, "Ba": 0.04, "Sr": -0.15}}, "ground_state": {"method": "r²SCAN", "program": "dft", "energy_above_hull_meV_per_atom": 19, "magnetic_order": "none"}, "run_times": {"this_property": ["The learned potential PET-OMat, first guess at the structure, which DFT may not use (24 atoms): 8 s on 4 vCPUs (AMD EPYC).", "The learned potential PET-OMat, screening and relaxations of candidate slabs, 4 runs: from 82 s (at most 128 atoms, 1 face) to 4.7 min (at most 128 atoms, 14 faces) on 16 vCPUs, summing to 10 min.", "r²SCAN relaxation in a fixed cell, 8 runs (cell with vacuum): from 33 s (48 atoms, 6 k-points, 5 steps) to 1.8 min (96 atoms, 4 k-points, 6 steps) on 16 vCPUs, summing to 10 min.", "r²SCAN single point, 12 runs: from 8 s (24 atoms, 36 k-points) to 3.1 min (144 atoms, 4 k-points, cell with vacuum) on 16 vCPUs, summing to 14 min.", "r²SCAN single point, 3 runs: from 33 s (24 atoms, 30 k-points) to 39 s (48 atoms, 2 k-points, cell with vacuum) on 4 vCPUs (Intel Xeon), summing to 1.8 min.", "r²SCAN single point with band energies, 4 runs (cell with vacuum): from 2.2 min (72 atoms, 6 k-points, bands at 17 k-points) to 7.2 min (144 atoms, 4 k-points, bands at 10 k-points) on 16 vCPUs (Intel Xeon), summing to 20 min.", "r²SCAN single point with band energies (24 atoms, 25 k-points, bands at 1 k-point): 31 s on 4 vCPUs (Intel Xeon).", "HSE06 single point with band energies (24 atoms, 25 k-points, bands at 3 k-points): 44 s on 16 vCPUs (Intel Xeon).", "HSE06 single point, 4 runs (2 k-points, cell with vacuum): from 40 s (48 atoms) to 5.3 min (96 atoms) on 16 vCPUs (Intel Xeon), summing to 13 min.", "Together these used 18 vCPU-hours.", "These runs were for 4 cuts of its faces together."]}}